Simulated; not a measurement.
{"material": "amorphous Si₀.₆Mg₀.₄O₁.₆ on 4H-SiC", "family": "amorphous insulators on GaN and silicon carbide", "design": {"channel": "4H-SiC", "host": "Si", "guest": "Mg", "share": 0.4, "nitrogen": 0}, "what": "one cell of amorphous Si₀.₆Mg₀.₄O₁.₆", "formula": "Mg18O72Si27", "method": "Quenched from the melt with the learned potential PET-MAD, which also gave the vibrations, and relaxed with its cell in r²SCAN (our DFT code). The gap with vibrations is from one snapshot, so its difference from the gap at rest is noisy. A gap is at Γ. It passes over one filled level for every 20 anions, and up to as many empty ones that are spread over fewer than ten atoms. The optical permittivity is from r²SCAN in VASP.", "check_against_measurements": {"summary": "Barriers for holes were compared with 18 photoemission values from three groups, mostly of simple oxides on GaN. A change of insulator within one group's values was 0.63 eV off, against 1.03 eV for predicting no change, but among the metal oxides alone it was hardly better than predicting no change. Barriers for electrons failed the same check (1.6 eV off, no better than no change), and oxynitrides, the interface's own dipole and the other properties are unchecked.", "properties": {"barrier for holes": {"bar": "missed, with an error in a change of 0.63 eV, where 0.5 was allowed and predicting no change gives 1.03", "least_change_taken_as_resolved": "0.65 eV"}}, "failed": {"barrier for electrons": "an error in a change of 1.63 eV, against a bar of 0.50 and 1.60 for predicting no change"}}, "known_limit": "Against 12 measured cases on GaN and SiC, ten of this method's conduction edges were within about 0.8 eV, as often high as low. MgO's was about 3 eV too low, and that of an oxide of Al and Ti 1.5 eV too high. So a change in the barrier for electrons between insulators was no better than predicting none.", "caveats": ["By our own rule, a cell is partly crystallised if its cations' strongest Bragg peak is over half a perfect crystal's. Glassy ones have 0.15 to 0.4 of it, and some lie between.", "The hybrid's gaps of these glasses can miss those of real films by about 2 eV either way. Silica's is 9.9 eV against a measured 8.9 (Afanas'ev and Stesmans, 2000), and MgO's barriers on GaN are 2.3 eV for holes and 0.1 for electrons, against a measured 1.2 and 2.8 (Supardan and colleagues, 2019)."], "quench_ps": 13.8, "partly_crystallised": false, "density_g_cm3": 2.409, "optical_permittivity_zz": 2.277, "gap_ev": {"r2scan": 4.824, "hse06": 5.901, "dielectric_dependent_pbe0": 8.556, "dielectric_dependent_pbe0_with_vibrations": 8.356}, "cations": {"Mg": {"anions_around": 4.5, "median_bond_angstrom": 2.03}, "Si": {"anions_around": 4.0, "median_bond_angstrom": 1.625}}, "largest_force_left_ev_angstrom": 0.056, "structure_from_learned_potential": {"lattice_angstrom": [[11.734, 0.0, 0.0], [0.0, 11.734, 0.0], [0.0, 0.0, 11.734]], "sites_fractional": [["O", 0.6348, 0.4426, 0.6999], ["O", 0.6137, 0.4912, 0.2724], ["O", 0.3767, 0.8048, 0.7067], ["O", 0.3178, 0.7143, 0.1823], ["Mg", 0.3039, 0.0685, 0.6233], ["O", 0.5298, 0.4017, 0.5149], ["O", 0.1194, 0.1462, 0.9453], ["Mg", 0.4555, 0.1296, 0.0952], ["Si", 0.7252, 0.8926, 0.6882], ["Mg", 0.2094, 0.7039, 0.3021], ["O", 0.38, 0.7677, 0.978], ["Mg", 0.769, 0.562, 0.0372], ["Si", 0.9536, 0.0478, 0.4274], ["O", 0.6942, 0.2882, 0.2997], ["Mg", 0.7697, 0.1674, 0.7367], ["O", 0.0385, 0.2307, 0.1831], ["Mg", 0.1584, 0.2546, 0.0709], ["Si", 0.8492, 0.4598, 0.4336], ["Si", 0.1691, 0.3198, 0.6234], ["Mg", 0.5863, 0.542, 0.4508], ["O", 0.6214, 0.1659, 0.0286], ["O", 0.8638, 0.3249, 0.4709], ["O", 0.929, 0.332, 0.9428], ["O", 0.9745, 0.5121, 0.4677], ["Si", 0.4114, 0.0953, 0.3629], ["Si", 0.9275, 0.9468, 0.8294], ["O", 0.2857, 0.2531, 0.5955], ["O", 0.7793, 0.8163, 0.5814], ["O", 0.846, 0.4569, 0.2905], ["O", 0.4983, 0.2596, 0.692], ["O", 0.2646, 0.9629, 0.9457], ["Mg", 0.354, 0.2678, 0.768], ["O", 0.8949, 0.1253, 0.3276], ["Si", 0.2685, 0.5337, 0.5184], ["Si", 0.7746, 0.774, 0.2491], ["O", 0.1786, 0.6317, 0.4673], ["Si", 0.5852, 0.6226, 0.2339], ["Si", 0.3889, 0.9058, 0.9713], ["O", 0.213, 0.6644, 0.7417], ["O", 0.7593, 0.9741, 0.0618], ["O", 0.5382, 0.6738, 0.3487], ["O", 0.6721, 0.0422, 0.4375], ["O", 0.9178, 0.1225, 0.5401], ["O", 0.2381, 0.8633, 0.3426], ["O", 0.0353, 0.9118, 0.7564], ["Mg", 0.1537, 0.8249, 0.6972], ["Si", 0.2021, 0.9566, 0.4384], ["O", 0.0862, 0.0266, 0.4054], ["O", 0.5156, 0.6407, 0.1167], ["O", 0.4321, 0.6082, 0.8019], ["O", 0.2988, 0.0576, 0.4378], ["O", 0.3828, 0.1489, 0.2436], ["Si", 0.7182, 0.4024, 0.2374], ["Si", 0.2462, 0.0997, 0.9167], ["Si", 0.8669, 0.8015, 0.4793], ["O", 0.6784, 0.8669, 0.2802], ["Si", 0.409, 0.5014, 0.8878], ["O", 0.895, 0.9256, 0.43], ["O", 0.8129, 0.8748, 0.7917], ["O", 0.8197, 0.1749, 0.1243], ["O", 0.3226, 0.1815, 0.0018], ["Mg", 0.3953, 0.3168, 0.4748], ["Mg", 0.5775, 0.0979, 0.5791], ["O", 0.6312, 0.0702, 0.2205], ["Mg", 0.0016, 0.4968, 0.2016], ["O", 0.284, 0.1169, 0.7849], ["O", 0.9465, 0.8979, 0.9609], ["O", 0.4559, 0.001, 0.6438], ["O", 0.7283, 0.4126, 0.1018], ["O", 0.1912, 0.4607, 0.612], ["O", 0.9284, 0.5373, 0.0596], ["O", 0.8221, 0.7281, 0.3697], ["O", 0.7452, 0.5219, 0.487], ["O", 0.019, 0.5031, 0.8533], ["Si", 0.9398, 0.1421, 0.194], ["Si", 0.6221, 0.9835, 0.3271], ["Si", 0.4795, 0.8979, 0.7304], ["Si", 0.5873, 0.3364, 0.6214], ["O", 0.8975, 0.0843, 0.8255], ["O", 0.7166, 0.3019, 0.844], ["Mg", 0.7678, 0.2847, 0.0025], ["Si", 0.8886, 0.9249, 0.0796], ["O", 0.3532, 0.5508, 0.0062], ["Mg", 0.0124, 0.2099, 0.8374], ["O", 0.2032, 0.9239, 0.5714], ["Mg", 0.7378, 0.2, 0.4255], ["O", 0.4324, 0.9528, 0.0935], ["O", 0.0563, 0.6295, 0.296], ["O", 0.316, 0.4199, 0.8303], ["Mg", 0.3761, 0.8751, 0.2347], ["Si", 0.0409, 0.627, 0.4341], ["O", 0.4721, 0.9354, 0.8645], ["Mg", 0.8733, 0.4183, 0.8009], ["O", 0.6836, 0.2406, 0.5861], ["O", 0.107, 0.419, 0.0651], ["Si", 0.0019, 0.4492, 0.9804], ["O", 0.071, 0.2832, 0.5342], ["O", 0.8726, 0.813, 0.1614], ["O", 0.7134, 0.6662, 0.183], ["O", 0.5312, 0.4377, 0.9072], ["Si", 0.348, 0.67, 0.7121], ["O", 0.6003, 0.8341, 0.7086], ["O", 0.9878, 0.7346, 0.5052], ["O", 0.312, 0.4515, 0.4226], ["Si", 0.9399, 0.258, 0.5658], ["O", 0.481, 0.9679, 0.3409], ["Si", 0.3864, 0.6677, 0.0723], ["Mg", 0.1675, 0.4952, 0.7827], ["O", 0.478, 0.173, 0.4524], ["O", 0.9027, 0.2861, 0.6948], ["O", 0.7476, 0.5138, 0.8787], ["Si", 0.6503, 0.425, 0.8359], ["O", 0.3653, 0.6068, 0.5871], ["O", 0.7032, 0.0268, 0.6718], ["O", 0.129, 0.3097, 0.7526], ["O", 0.9669, 0.0132, 0.1513], ["Si", 0.7035, 0.0924, 0.1062]]}, "structure_after_r2scan": {"lattice_angstrom": [[11.75, 0.274, 0.303], [0.274, 11.647, -0.167], [0.303, -0.167, 11.839]], "sites_fractional": [["O", 0.6396, 0.4276, 0.7066], ["O", 0.6143, 0.5273, 0.2903], ["O", 0.3803, 0.8003, 0.7111], ["O", 0.319, 0.7097, 0.1717], ["Mg", 0.3059, 0.0644, 0.6205], ["O", 0.5243, 0.3976, 0.5328], ["O", 0.1127, 0.1448, 0.9444], ["Mg", 0.4436, 0.1302, 0.0961], ["Si", 0.7259, 0.8909, 0.6899], ["Mg", 0.2121, 0.7052, 0.2945], ["O", 0.398, 0.7641, 0.9728], ["Mg", 0.7545, 0.5634, 0.0356], ["Si", 0.9565, 0.0444, 0.4226], ["O", 0.683, 0.3215, 0.327], ["Mg", 0.7704, 0.164, 0.7378], ["O", 0.0348, 0.2331, 0.1845], ["Mg", 0.1522, 0.2555, 0.0674], ["Si", 0.8537, 0.4583, 0.433], ["Si", 0.1662, 0.32, 0.6249], ["Mg", 0.5944, 0.5197, 0.4605], ["O", 0.6109, 0.1674, 0.0565], ["O", 0.8695, 0.3237, 0.468], ["O", 0.9241, 0.3368, 0.9391], ["O", 0.9794, 0.5068, 0.4581], ["Si", 0.4134, 0.0997, 0.3622], ["Si", 0.9257, 0.9456, 0.8255], ["O", 0.2873, 0.2503, 0.6], ["O", 0.7789, 0.8207, 0.5743], ["O", 0.8463, 0.4623, 0.2911], ["O", 0.5013, 0.2465, 0.6967], ["O", 0.264, 0.9579, 0.9501], ["Mg", 0.3498, 0.2593, 0.7669], ["O", 0.8957, 0.1247, 0.3282], ["Si", 0.268, 0.532, 0.5169], ["Si", 0.7799, 0.7756, 0.2408], ["O", 0.1775, 0.6267, 0.4636], ["Si", 0.5778, 0.6441, 0.2212], ["Si", 0.3914, 0.9039, 0.975], ["O", 0.2151, 0.6664, 0.7448], ["O", 0.7599, 0.982, 0.0737], ["O", 0.5077, 0.7316, 0.3021], ["O", 0.6731, 0.0305, 0.4545], ["O", 0.9231, 0.1196, 0.5389], ["O", 0.2534, 0.8569, 0.3461], ["O", 0.0384, 0.9123, 0.7519], ["Mg", 0.167, 0.8297, 0.6972], ["Si", 0.2097, 0.9561, 0.4376], ["O", 0.0906, 0.0196, 0.4009], ["O", 0.5222, 0.6204, 0.0999], ["O", 0.4329, 0.5939, 0.7891], ["O", 0.2999, 0.0597, 0.4356], ["O", 0.3874, 0.1634, 0.2507], ["Si", 0.7151, 0.4219, 0.2492], ["Si", 0.2419, 0.0937, 0.9173], ["Si", 0.8654, 0.802, 0.4679], ["O", 0.6871, 0.8756, 0.2751], ["Si", 0.4035, 0.4943, 0.879], ["O", 0.8983, 0.9237, 0.4186], ["O", 0.8173, 0.8716, 0.7855], ["O", 0.8192, 0.1851, 0.1308], ["O", 0.3121, 0.1769, 0.0025], ["Mg", 0.3989, 0.3141, 0.4796], ["Mg", 0.5765, 0.0948, 0.5898], ["O", 0.6615, 0.0932, 0.2565], ["Mg", 0.998, 0.5034, 0.1941], ["O", 0.2814, 0.1098, 0.7855], ["O", 0.9421, 0.8981, 0.9542], ["O", 0.4571, 0.9925, 0.6437], ["O", 0.7183, 0.4196, 0.1144], ["O", 0.1897, 0.4612, 0.6117], ["O", 0.9142, 0.5408, 0.0612], ["O", 0.8221, 0.7275, 0.3594], ["O", 0.7494, 0.5261, 0.4943], ["O", 0.0127, 0.51, 0.8548], ["Si", 0.9393, 0.1447, 0.194], ["Si", 0.629, 0.9879, 0.3381], ["Si", 0.4805, 0.8939, 0.7326], ["Si", 0.5876, 0.3267, 0.6284], ["O", 0.894, 0.0847, 0.8253], ["O", 0.7092, 0.2856, 0.8567], ["Mg", 0.7688, 0.2904, 0.0086], ["Si", 0.8901, 0.9268, 0.0779], ["O", 0.3466, 0.552, 0.9963], ["Mg", 0.0097, 0.2065, 0.8367], ["O", 0.2092, 0.9274, 0.57], ["Mg", 0.7272, 0.1947, 0.4162], ["O", 0.4306, 0.9512, 0.0959], ["O", 0.0645, 0.6253, 0.2903], ["O", 0.3103, 0.4162, 0.8254], ["Mg", 0.4036, 0.8541, 0.2439], ["Si", 0.0441, 0.6209, 0.4267], ["O", 0.4705, 0.9385, 0.8648], ["Mg", 0.8784, 0.425, 0.797], ["O", 0.6872, 0.2331, 0.5818], ["O", 0.0975, 0.42, 0.0576], ["Si", 0.9932, 0.4527, 0.9779], ["O", 0.0734, 0.2808, 0.537], ["O", 0.8806, 0.812, 0.1542], ["O", 0.71, 0.6776, 0.1725], ["O", 0.5223, 0.427, 0.9056], ["Si", 0.35, 0.6658, 0.7096], ["O", 0.6051, 0.8282, 0.7124], ["O", 0.9834, 0.7312, 0.4952], ["O", 0.321, 0.4466, 0.422], ["Si", 0.9401, 0.2568, 0.5631], ["O", 0.4897, 0.9754, 0.3338], ["Si", 0.3924, 0.6621, 0.0625], ["Mg", 0.1642, 0.5018, 0.7842], ["O", 0.4803, 0.1679, 0.4556], ["O", 0.8968, 0.2874, 0.6922], ["O", 0.7387, 0.5022, 0.8826], ["Si", 0.6476, 0.4111, 0.8408], ["O", 0.3622, 0.6073, 0.5804], ["O", 0.6973, 0.0262, 0.6845], ["O", 0.1199, 0.3128, 0.7529], ["O", 0.9685, 0.0146, 0.1444], ["Si", 0.7041, 0.1033, 0.1255]]}, "run_times": ["r²SCAN and HSE06 on the channel's crystal in our DFT code (8 atoms): 8 s on 16 vCPUs (Intel Xeon).", "melt, quench and vibrations of the glass with PET-MAD, 6 runs (117 atoms): 1,470 to 2,475 s each on 4 vCPUs (AMD EPYC, Intel Xeon).", "r²SCAN relaxation of the glass in our DFT code, 6 runs (117 atoms): 83 to 596 s each on 16 vCPUs (AMD EPYC, Intel Xeon).", "levels of the glass in our DFT code, once with HSE06 and twice with dielectric-dependent PBE0, 6 runs (117 atoms): 192 to 571 s each on 16 vCPUs (AMD EPYC, Intel Xeon).", "melt and quench of the insulator on the channel with PET-MAD, 10 runs (292 atoms): 843 to 2,127 s each on 16 vCPUs (AMD EPYC, Intel Xeon).", "r²SCAN relaxation of the stack in our DFT code, 10 runs (388 atoms): 171 to 499 s each on 16 vCPUs (Intel Xeon)."]}